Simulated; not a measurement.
{"series": "In adatoms on θ-TaN(0001), with different endings", "what_changes": "the surface's ending", "about": "These values are gathered from the members' own records, and the series may have further members that aren't given here. A pair of members is compared in the methods that have both. The methods disagree on it if two put it in opposite orders, each by more than any stated margin, and it's otherwise too close to tell if one is within that margin. Signs are counted likewise. A percentage is null where the mean size is within the margin. Agreement between methods doesn't show that they're right.", "quantities": [{"quantity": "barrier for hopping, in the easiest direction, in eV", "methods_and_checks": ["Plane-wave PAW in the DFT code. Sites and paths were searched on a learned potential that was corrected to each member's first method, and were converged in every semilocal one, while any hybrid's values are single points. A barrier for hopping is the highest saddle on the lowest route that was found from the adatom's lowest site to a copy of it, less that site's energy. On flat faces, mostly of metals, r²SCAN+rVV10's barriers have a median error of 26% against 87 measurements, which misses our mark of 20%. Only 9 of them weren't on metals."], "members": [{"member": "bare θ-TaN(0001), ending in Ta", "note": "Its own record lists a doubt.", "rev-vdW-DF2": 0.08, "r²SCAN+rVV10": 0.11, "RPBE": 0.067}, {"member": "θ-TaN(0001), with a full layer of NH in the places of the next N", "note": "Its own record lists a doubt. The search's lowest site opens no bond of the surface's caps. A separate start, with the atom inside one of the surface's bonds to H, ended with one N–H bond open, 1.26 eV higher in rev-vdW-DF2. That is only a local minimum, and other such structures, which can be far lower, weren't sought.", "rev-vdW-DF2": 0.099, "RPBE": 0.074}]}, {"quantity": "adsorption energy, in eV", "methods_and_checks": ["Plane-wave PAW in the DFT code. Sites and paths were searched on a learned potential that was corrected to each member's first method, and were converged in every semilocal one, while any hybrid's values are single points. An adsorption energy is from the clean slab and the free atom, and is negative where the atom binds. Against 26 measured adsorption energies of metal atoms, nearly all on metals, r²SCAN+rVV10's median error is 26% (0.53 eV; always guessing the measured median gives 15%), and it binds too strongly in 21. That misses our mark of 10%."], "members": [{"member": "bare θ-TaN(0001), ending in Ta", "note": "Its own record lists a doubt.", "rev-vdW-DF2": -3.081, "r²SCAN+rVV10": -3.477, "RPBE": -2.649}, {"member": "θ-TaN(0001), with a full layer of NH in the places of the next N", "note": "Its own record lists a doubt. The search's lowest site opens no bond of the surface's caps. A separate start, with the atom inside one of the surface's bonds to H, ended with one N–H bond open, 1.26 eV higher in rev-vdW-DF2. That is only a local minimum, and other such structures, which can be far lower, weren't sought.", "rev-vdW-DF2": -1.882, "r²SCAN+rVV10": -2.137, "RPBE": -1.174}], "agreement": {"margin": 0.02, "all methods": {"on_each_member's_sign": {"agree": 2, "disagree": 0}, "on_each_pair's_order": {"agree": 1, "disagree": 0}}, "r²SCAN+rVV10 against rev-vdW-DF2": {"on_each_member's_sign": {"agree": 2, "disagree": 0}, "on_each_pair's_order": {"agree": 1, "disagree": 0}, "mean_difference": -0.326, "mean_absolute_difference_as_percent_of_the_mean_size": 13.1, "mean_absolute_difference_in_changes_between_members_as_percent_of_their_mean_size": 11.8}, "RPBE against rev-vdW-DF2": {"on_each_member's_sign": {"agree": 2, "disagree": 0}, "on_each_pair's_order": {"agree": 1, "disagree": 0}, "mean_difference": 0.57, "mean_absolute_difference_as_percent_of_the_mean_size": 23.0, "mean_absolute_difference_in_changes_between_members_as_percent_of_their_mean_size": 23.0}}}]}